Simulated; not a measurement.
{"formula": "MgNbRuIn", "space_group": "F-43m", "property": "band gap", "method": {"name": "HSE06, without phonons or spin–orbit coupling, but for the values that name the coupling", "program": "dft", "known_error": "In our tests on 13 compounds of Ru, Rh or Os without moments, to which it gave under 2.3 eV, HSE06's gap was always wider than the measured one, by 0.35 eV on average."}, "values": {"band_gap_eV": 1.04, "gap_type": "indirect", "valence_top_at": "L", "conduction_bottom_at": "X", "least_direct_gap_eV": 1.49, "least_direct_gap_at": "L", "band_gap_with_spin_orbit_eV": 1.03}, "structure": {"cell": {"a": 6.46}, "sites": [["Mg", "4a", 0, 0, 0], ["Nb", "4c", 0.25, 0.25, 0.25], ["Ru", "4b", 0.5, 0.5, 0.5], ["In", "4d", 0.75, 0.75, 0.75]], "relaxed_in": "r²SCAN", "starting_structure": "a calculated one from the Open Quantum Materials Database"}, "ground_state": {"method": "r²SCAN", "program": "dft", "energy_above_hull_meV_per_atom": 70, "band_gap_eV": 0.72, "magnetic_order": "none"}, "notes_on_the_results": {"notes": ["The gap with spin–orbit coupling is HSE06's, less the 0.01 eV that the coupling takes from the gap in r²SCAN on this structure."]}, "run_times": {"this_property": ["HSE06 single point with band energies (4 atoms, 6×6×6 k-mesh, bands at 2 k-points): 12 s on 16 vCPUs (AMD EPYC).", "r²SCAN+SOC single point with band energies (4 atoms, 6×6×6 k-mesh, with a search for the band edges over many further k-points): 13 s on 4 vCPUs (AMD EPYC).", "Together these used 4.1 vCPU-minutes.", "Of these, the runs added for a study of the band edges with spin–orbit coupling (methods run: r²SCAN+SOC) used 52 vCPU-seconds.", "A calculation may also rest on runs that weren't added for it."]}}